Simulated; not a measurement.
{"formula": "Bi14O16(SeO4)5", "space_group": "C2", "property": "point defect", "of": {"defect": "F on O's site", "site": ["O", "4c", 0.232, 0.2197, 0.3066]}, "method": {"name": "r²SCAN supercell at one k-point, searched from several starting structures in PBEsol, corrected for its size, and set against HSE06's band edges", "program": "VASP 6.6.1, with our DFT code for the band edges and the permittivity, and pydefect 0.10.1 for the correction", "known_error": "Twenty donors' levels were 0.15 eV from measured ones on average, but the seven deeper than 0.1 eV were 0.4 off and the worst 1.4; formation energies were 0.5 eV off for Schottky and Frenkel pairs, nearly all in halides, and a like calculation of neutral oxygen vacancies was 0.8 eV off."}, "notes": ["Charges from +1 to −1 were calculated, in a supercell of 110 atoms whose images lie 10.1 Å apart. There, at one mean-value k-point, away from Γ, VASP relaxed 14 defect structures with PBEsol, and then, with r²SCAN, the best at each charge that the defect held. A relaxation stops, often at its first step in the second functional, once it is predicted to gain under 4 meV more in the first or 8 meV in the second, and that gain is counted. One that runs out of steps may have up to 50 meV left. The size correction (after Kumagai and Oba) uses a static permittivity of 22 to 47 by axis. Of three sites it is on the one that is lowest at a charge of +1, by 1.06 and 1.16 eV in PBEsol. Its other charges were started only there, and on another site its levels may differ. Of the 19 sites that O has, only three were calculated.", "Only the nearest neighbours are listed, so longer bonds may be left out. In such a compound of Bi, HSE06's gap may be too wide as well as too narrow, and the levels' depths err with it. The edges' error also passes into the formation energies of charged states, and of those with a shallow or localised carrier.", "The remaining notes are on the crystal's structure and ground state.", "With spin–orbit coupling a gap in r²SCAN is usually too narrow, so it needn't be nearer the real one than the gap without."], "caution": "Some of these results are doubtful; see the notes after them.", "structure": {"cell": {"a": 35.095, "b": 5.72, "c": 8.316, "beta": 101.44}, "sites": [["Bi", "4c", 0.0262, 0.0028, 0.3217], ["Bi", "4c", 0.0513, 0.499, 0.6129], ["Bi", "4c", 0.1021, 0.4945, 0.2621], ["Bi", "4c", 0.1314, 0.9895, 0.5538], ["Bi", "4c", 0.1788, 0.0031, 0.2172], ["Bi", "4c", 0.2107, 0.5707, 0.5323], ["Bi", "4c", 0.2441, 0, 0.8178], ["Se", "2a", 0, 0.4949, 0], ["Se", "4c", 0.0796, 0.0038, 0.938], ["Se", "4c", 0.1682, 0.5238, 0.893], ["O", "2b", 0, 0.2317, 0.5], ["O", "2b", 0, 0.7249, 0.5], ["O", "4c", 0.0132, 0.3366, 0.8538], ["O", "4c", 0.0356, 0.6575, 0.1016], ["O", "4c", 0.0443, 0.8658, 0.8116], ["O", "4c", 0.0669, 0.1319, 0.0991], ["O", "4c", 0.0732, 0.2731, 0.4307], ["O", "4c", 0.0778, 0.7592, 0.4444], ["O", "4c", 0.0967, 0.1939, 0.823], ["O", "4c", 0.1139, 0.8183, 0.0203], ["O", "4c", 0.1344, 0.5819, 0.7304], ["O", "4c", 0.1479, 0.2227, 0.3695], ["O", "4c", 0.1519, 0.7395, 0.3828], ["O", "4c", 0.1575, 0.4089, 0.0602], ["O", "4c", 0.1938, 0.7643, 0.9525], ["O", "4c", 0.1997, 0.9244, 0.6181], ["O", "4c", 0.1992, 0.3426, 0.8296], ["O", "4c", 0.2295, 0.7376, 0.3308], ["O", "4c", 0.232, 0.2197, 0.3066]], "relaxed_in": "r²SCAN", "starting_structure": "a guess, made by putting other elements into another crystal's structure, and relaxing or resizing it with learned potentials"}, "values": {"host_band_gap_eV": 3.86, "stable_charges": [1, -1], "transition_levels": [{"charges": "+1/-1", "above_valence_band_eV": 1.83, "below_conduction_band_eV": 2.03}], "formation_energy_with_fermi_level_at_valence_band_top_eV": {"+1": -1.46, "0": 1.13, "-1": 2.2}, "formation_energy_with_fermi_level_in_mid_gap_eV": 0.27, "growth_for_these_energies": {"chemical_potentials_from_elements_at_0_K_eV": {"F": -2.52, "O": -0.29}, "in_equilibrium_with": ["solid Bi₁₀O₁₂(SeO₄)₃ (structure by analogy)", "solid Bi₇O₅F₁₁ from the Materials Project", "solid Bi₂O₂(SeO₃) from the Materials Project"]}}, "ground_state": {"method": "r²SCAN", "program": "our DFT code", "energy_above_hull_meV_per_atom": 0, "magnetic_order": "none"}, "notes_on_the_results": {"notes": ["Aligned by the mean electrostatic potential, HSE06's valence-band top lies 0.54 eV below r²SCAN's, and its conduction-band bottom 0.29 eV above r²SCAN's, whose gap is 3.03 eV with the supercell's settings. These values leave out spin–orbit coupling, which narrows the ground state's gap by 0.38 eV. Unless it is said below, a deep level stays put while those edges move, so its depth changes by that edge's shift.", "The level (+1/−1) takes more than one electron at once (negative U), and there the charge 0 lies 0.76 eV higher.", "At a charge of +1, it has 3 Bi at 2.26 to 2.74 Å and 2 O at 2.67 to 2.76 Å, where O had 3 Bi at 2.16 to 2.34 Å and 2 O at 2.63 to 2.77 Å. At a charge of −1, it has 2 Bi at 2.32 to 2.53 Å and 2 O at 2.76 to 2.80 Å, where O had 3 Bi at 2.16 to 2.34 Å and 2 O at 2.63 to 2.77 Å (of which 1 Bi is now 2.90 Å away), and one O atom has moved 2.3 Å towards the defect's site.", "By these energies the crystal can't form from O₂ at 1000 K and 1 bar (−1.10 eV for O), so the growth that needs the least of that gas is taken, whether or not it is the best.", "With the Fermi level less than 1.46 eV above the valence-band top, or less than 1.66 eV below the conduction-band bottom, its energy is below zero, so it would form until it had pushed the Fermi level back.", "The remaining notes are on the crystal's structure and ground state.", "The ground state's band edges weren't searched for again with spin–orbit coupling, so its gap with that may be too wide.", "Without spin–orbit coupling, a wide gap in r²SCAN of an oxide of Bi is typically within about 10% of the measured edge of absorption."]}, "run_times": {"this_property": ["Our DFT code, r²SCAN single point (55 atoms, 60 k-points): 39 s on 16 vCPUs (AMD EPYC).", "Our DFT code, HSE06 single point with band energies (55 atoms, 15 k-points, bands at 3 k-points): 7.6 min on 32 vCPUs (AMD EPYC).", "Our DFT code, r²SCAN single point with band energies (55 atoms, 25 k-points, bands at 4 k-points): 28 s on 16 vCPUs (AMD EPYC).", "Our DFT code, r²SCAN DFPT Γ-point phonons, permittivity and Born charges with their ground state (55 atoms, 15 k-points, further k-points of its own for the field's response): 10 min on 16 vCPUs (AMD EPYC).", "Our DFT code, r²SCAN DFPT Γ-point phonons with their ground state (55 atoms, 60 k-points): 51 min on 16 vCPUs (AMD EPYC).", "pydefect, finite-size charge corrections, 20 runs: 2 to 6 s each on 4 vCPUs, summing to 62 s.", "Its runs, timed or not, include those on the perfect crystal, and any on an element, but not those behind its hull of competing phases."]}}